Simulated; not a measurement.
{"formula": "AgP4N7", "space_group": "Pmn2_1", "property": "effective masses", "method": {"name": "r²SCAN without spin–orbit coupling or phonons, as the bare bands' conductivity masses, averaged over each edge's carriers at 300 K", "program": "The DFT code and BoltzTraP2 26.3.1", "known_error": "We have no test on bands as narrow as its holes', whose masses depend strongly on the functional, and whose real carriers often hop as small polarons, while in our tests the electrons' masses of 12 semiconductors were 8% off HSE06's."}, "notes": ["A carrier's mass is the harmonic mean over directions.", "The distance to the next band is the least at one k-point, among the states within 0.1 eV of the edge.", "The remaining notes are on the crystal's structure and ground state.", "The gap in r²SCAN is typically 20 to 30% too narrow, by our tests."], "structure": {"cell": {"a": 12.067, "b": 4.918, "c": 4.631}, "sites": [["Ag", "2a", 0, 0.1547, 0], ["P", "4b", 0.1181, 0.6698, 0.4258], ["P", "4b", 0.2484, 0.8224, 0.8999], ["N", "2a", 0, 0.7578, 0.31], ["N", "4b", 0.1335, 0.7461, 0.7592], ["N", "4b", 0.1448, 0.3593, 0.3454], ["N", "4b", 0.2171, 0.8707, 0.2564]], "relaxed_in": "r²SCAN", "starting_structure": "a calculated one from the Alexandria database"}, "values": {"electron_mass_mₑ": 1.3, "electron_masses_by_direction_mₑ": {"along a": 1.0, "along c": 1.1, "along b": 2.3}, "electron_density_of_states_mass_mₑ": 1.3, "effective_density_of_conduction_states_at_300_K_per_cm3": 3.7e+19, "conduction_bottom_at": "Γ", "distance_to_the_next_conduction_band_eV": 0.16, "hole_mass_mₑ": 4.2, "hole_masses_by_direction_mₑ": {"along a": 3.3, "along c": 4.2, "along b": 6.0}, "hole_density_of_states_mass_mₑ": 8.0, "effective_density_of_valence_states_at_300_K_per_cm3": 5.7e+20, "valence_top_at": "Γ", "distance_to_the_next_valence_band_eV": 0.0}, "ground_state": {"method": "r²SCAN", "program": "dft", "energy_above_hull_meV_per_atom": 36, "magnetic_order": "none"}, "run_times": {"this_property": ["r²SCAN single point with band energies, 6 runs (24 atoms, 32 k-points): from 13 s (bands at 48 k-points) to 50 s (bands at 320 k-points) on 16 vCPUs (AMD EPYC), summing to 2.6 min.", "BoltzTraP2, band interpolation and Boltzmann transport (24 atoms, 8 bands, 607 irreducible k-points): 18 s on 4 vCPUs (AMD EPYC).", "Together these used 42 vCPU-minutes."]}}